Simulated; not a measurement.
{"material": "amorphous SiO₂/largely crystalline HfO₂ with an oxide layer of 50% Ag and 50% Ge", "family": "dipole layers between amorphous silica and largely crystalline hafnia", "design": {"dopant": "Ag", "codopant": "Ge", "share": 50}, "added_cations_1e14_per_cm2": {"Ag": 3.63, "Ge": 3.63}, "method": "Learned potentials made this structure. NEP89 quenched the two films, and PET-MAD relaxed them, and then, with every mass set to 25 u, melted the middle of the stack at 5000 K, held it at 3200 K for 4.5 ps, cooled it to 1400 K in 9 ps and then to 100 K, and relaxed it. r²SCAN in our DFT code at 500 eV (PAW, Γ point, dipole correction) then relaxed it for up to 12 steps, towards 0.12 eV/Å. Atoms tagged 0 stayed where the potentials put them, and those tagged 2 moved as one body. The undoped stacks' and crystalline oxides' values were calculated beforehand in our DFT code, with the same PAW files. A threshold shift is the vacuum step of a blank, which is the same stack with a layer of HfO₂, less this stack's.", "check_against_measurements": {"summary": "This method missed its check against measured shifts twice. At first, against the stack with no layer, only three of La, Al, Y, Mg and Sc had the right sign, where four were asked. The blank was brought in after that, and Ti, Ta, Sr and three lanthanides were tried, the last with Y standing in for them in the melt. Differences between layers were then 0.32 V off (root mean square), where 0.25 was allowed and predicting no change gives 0.44. Against the blank, ten of the 11 shifts were too negative, and two of the three measured as positive weren't reproduced. The most negative shift was about twice the largest reported for it, and for the four new elements with negative measured shifts, differences were no better than predicting none. So the check supports a large change's direction, and not its size. Most measured doses are unknown, and two values are inferred from abstracts. The other elements, and the gap, thickness and energy, are unchecked.", "properties": {"threshold shift": {"bar": "missed, with differences between layers 0.32 V off, where 0.25 was allowed and predicting no change gives 0.44, and two of three measured positive shifts not reproduced", "least_change_taken_as_resolved": "0.75 V"}}}, "limits": "There is no silicon channel, gate metal or fixed charge, and the layer was put at the interface by hand. The potentials have no explicit long-range electrostatics. PET-MAD's energies favour large dipoles more than r²SCAN's do, so it probably exaggerates differences between layers. The slab's free faces can set its gap. The melt's height is fixed by an assumed volume for each oxide, which the added thickness mostly repeats.", "zero_of_the_shifts": "The blank only adds HfO₂ to HfO₂, which should shift nothing, yet its vacuum step lies 0.26 ± 0.05 V from that of the stack with no layer, for an unknown cause. So the zero of these shifts is unsure by about that much, and those from the blank were mostly more negative than the measured ones.", "cells": 123, "threshold_shift_V": {"mean": -0.768, "standard_error": 0.079}, "added_thickness_angstrom": {"mean": 2.329, "standard_error": 0.024}, "slab_gap_r2SCAN_plus_HSE06_opening_eV": {"mean": 3.629, "standard_error": 0.08}, "energy_per_cation_from_crystalline_oxide_eV": {"mean": 0.107, "standard_error": 0.035}, "single_cells_shifts_V": [-0.01, -0.62, -0.56, 0.57, -1.38, -1.94, -1.11, -0.94, -1.49, -0.95, -1.23, -0.89, -0.22, 0.15, -1.38, -0.21, -2.65, 0.32, 0.6, 0.45, -0.61, -0.12, 0.48, -1.71, -0.3, -0.5, -1.43, -0.3, -0.56, -1.66, -1.02, -0.87, -0.73, -0.76, -0.66, -1.13, -1.02, 0.43, -1.63, 1.33, -0.22, -0.36, -1.21, -0.59, -0.33, 0.23, 0.79, 0.08, -0.84, -0.21, -1.38, -1.08, 0.18, -0.7, -0.47, -2.4, -1.44, -3.65, -2.0, -1.19, -1.71, -1.09, -1.9, -0.51, 0.17, -1.9, -1.02, -0.26, -1.15, 1.08, -0.67, -0.87, -1.2, -1.64, -1.24, -2.03, -0.31, -1.93, -0.99, -1.6, -1.14, -2.83, -1.43, -0.63, 0.81, -0.47, -0.34, -0.44, -0.64, -0.99, -1.2, 1.22, -1.12, -0.12, -0.98, -1.02, -1.06, -1.39, -2.2, 0.1, -0.44, -0.67, 0.9, 0.44, -0.49, -0.09, -1.44, -0.59, -1.55, -1.13, -0.91, -1.86, -0.7, -1.04, -0.46, -2.49, -0.48, 1.51, -2.23, 0.07, -0.12, -0.55, -0.56], "report": "Means over 123 cells, each ± its standard error. Learned potentials melted, quenched and relaxed them, and r²SCAN relaxed their middles further.\nLeft out: 4 because the gap was under 0.2 eV; 1 because an atom of the melt reached an outer face.\nThreshold shift from the blank: −0.77 ± 0.08 V. Single cells scatter by 0.88 V, with quartiles of −1.24, −0.73 and −0.28 V.\nThat is a dipole of −0.28 ± 0.03 D for each added cation, counted positive where the hafnia's side is positive.\nFrom the stack with no layer, the shift would be −0.51 ± 0.09 V. The check against measurements didn't settle which zero is better.\nFormal ionic charges on the same atoms, with no electronic screening, would give −1.78 ± 0.28 V from the blank.\nIn 3 of the cells, HSE06 at fixed atoms moves the shift by −0.03 ± 0.01 V. That isn't included.\nNo measured shift was compared for Ag.\nNo measured shift was compared for Ge.\nAg: effective coordination number 3.2, with Ag–O bonds of 2.32 Å. Of its oxygens, 39% also bind Si and 62% Hf. Its depths have a standard deviation of 2.1 Å.\nGe: effective coordination number 4.1, with Ge–O bonds of 1.77 Å. Of its oxygens, 25% also bind Si and 65% Hf. Its depths have a standard deviation of 1.7 Å.\nAgainst the stack with no layer, Si–O–Si bridges change by +0.3 ± 0.2 a cell, and oxygens on just one Si by −0.4 ± 0.3. Against the blank, whose HfO₂ itself opens about two bridges, they change by +2.4 ± 0.2 and −4.6 ± 0.4.\nThickness added to the stack with no layer: +2.33 ± 0.02 Å. The melt was held 2.27 Å taller, by an assumed 31.2 Å³ for each added cation with its oxygen, so this thickness mostly repeats an input.\nGap of the whole slab: 3.63 ± 0.08 eV, against 5.09 in the blank. It is r²SCAN's mean of 2.51 eV, plus the 1.12 eV that HSE06 adds in 3 of the cells.\nIn r²SCAN the highest filled state lies 50% on Ag, 47% on O, with 7% in the two unmelted outer layers. In r²SCAN the lowest empty state lies 48% on O, 35% on Ag, 7% on Ge, 6% on Hf, with 7% in the two unmelted outer layers. A state's shares are as our DFT code divides it among the atoms, and another division would give other shares.\nEnergy to take in a cation from Ag₂O (space group 224, relaxed in r²SCAN in VASP) and GeO₂ (space group 136, relaxed in r²SCAN in VASP): +0.11 ± 0.04 eV. It includes what the fast quench leaves in the glass.\nr²SCAN's root mean square force on the melted atoms was 0.23 eV/Å before it relaxed them. The largest force left in a cell has a median of 0.10 eV/Å, and is at most 0.90.", "run_times": ["melt and quench of 2 cells with the learned potential PET-MAD, 64 runs (162 atoms): 2,078 to 6,622 s each on 4 vCPUs (AMD EPYC, Intel Xeon).", "r²SCAN relaxation in our DFT code, 127 runs (162 atoms): 109 to 910 s each on 16 vCPUs (AMD EPYC, Intel Xeon).", "HSE06 single point in our DFT code, 3 runs (162 atoms): 580 to 706 s each on 16 vCPUs (AMD EPYC)."]}